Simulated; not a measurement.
{"formula": "W2MoSe4S2", "space_group": "P3m1", "property": "effective masses", "method": {"name": "r²SCAN+rVV10 without spin–orbit coupling or phonons, as the bare bands' conductivity masses, averaged over each edge's carriers at 300 K", "program": "The DFT code and BoltzTraP2 26.3.1", "known_error": "In our tests against HSE06 with spin–orbit coupling, r²SCAN's mean masses were 8% off for the electrons of 12 semiconductors and 13% off for the holes of nine, which were mostly too light."}, "notes": ["A carrier's mass is the harmonic mean over directions.", "The distance to the next band is the least at one k-point, among the states within 0.1 eV of the edge.", "Spin–orbit coupling on its heavy atoms can change the masses markedly.", "Values are capped at 50 mₑ. A heavier mass is only rough, and the interpolation's noise can make it far too light.", "The remaining notes are on the crystal's structure and ground state.", "With spin–orbit coupling a gap in r²SCAN+rVV10 is usually too narrow, so it needn't be nearer the real one than the gap without."], "caution": "Some of these results are doubtful; see the notes after them.", "structure": {"cell": {"a": 3.254, "c": 19.983}, "sites": [["W", "1a", 0, 0, 0], ["W", "1a", 0, 0, 0.3498], ["Mo", "1b", "1/3", "2/3", 0.6695], ["Se", "1a", 0, 0, 0.5856], ["Se", "1a", 0, 0, 0.7533], ["Se", "1b", "1/3", "2/3", 0.0842], ["Se", "1b", "1/3", "2/3", 0.9158], ["S", "1b", "1/3", "2/3", 0.273], ["S", "1b", "1/3", "2/3", 0.4266]], "relaxed_in": "r²SCAN+rVV10", "starting_structure": "a calculated one from the Alexandria database"}, "values": {"electron_mass_mₑ": 0.43, "electron_masses_by_direction_mₑ": {"in the ab plane": 0.29, "along c": "over 50"}, "electron_density_of_states_mass_mₑ": 1.1, "effective_density_of_conduction_states_at_300_K_per_cm3": 3e+19, "conduction_bottom_at": "K", "distance_to_the_next_conduction_band_eV": 0.61, "hole_mass_mₑ": 0.91, "hole_masses_by_direction_mₑ": {"in the ab plane": 0.83, "along c": 1.1}, "hole_density_of_states_mass_mₑ": 0.96, "effective_density_of_valence_states_at_300_K_per_cm3": 2.4e+19, "valence_top_at": "A", "distance_to_the_next_valence_band_eV": 0.02}, "ground_state": {"method": "r²SCAN+rVV10", "program": "dft", "energy_above_hull_meV_per_atom": 21, "magnetic_order": "none"}, "notes_on_the_results": {"notes": ["Electrons, whose edge lies at K: 0.29 mₑ in the ab plane and over 80000 along c, with a harmonic mean of 0.43. Their density-of-states mass, with all bands and valleys, is 1.13 mₑ. At the edge's own wavevector, the next band lies 0.67 eV higher. Among the states within 0.1 eV of the edge, that vertical distance falls to about 0.61 eV.", "With spin–orbit coupling the conduction bottom is at H, so the electrons' masses may differ from these.", "With spin–orbit coupling the valence top is at H, so the holes' masses may differ from these.", "The remaining notes are on the crystal's structure and ground state.", "At its size, the gap in r²SCAN+rVV10 is typically 20 to 40% too narrow, by our tests, and can be under half the real one."]}, "run_times": {"this_property": ["r²SCAN+rVV10 single point with band energies, 2 runs (9 atoms, 144 k-points): 10 s (bands at 1 k-point) and 20 s (bands at 48 k-points) on 4 vCPUs (AMD EPYC).", "r²SCAN+rVV10 single point with band energies, 5 runs (9 atoms, 144 k-points): from 15 s (bands at 94 k-points) to 26 s (bands at 320 k-points) on 16 vCPUs (AMD EPYC), summing to 97 s.", "BoltzTraP2, band interpolation and Boltzmann transport (9 atoms, 3 bands, 380 irreducible k-points): 23 s on 4 vCPUs (AMD EPYC).", "Together these used 29 vCPU-minutes."]}}